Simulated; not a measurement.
{"formula": "K2HfH6", "space_group": "P-62m", "property": "point defect", "of": {"defect": "Al on Hf's site"}, "method": {"name": "r²SCAN supercell at one k-point, searched from several starting structures in PBEsol, corrected for its size, and set against HSE06's band edges", "program": "VASP 6.6.1, with our DFT code for the band edges and the permittivity, and pydefect 0.10.1 for the correction", "known_error": "Twenty-four acceptors' levels were 0.26 eV from measured ones on average, and mostly too deep; formation energies were 0.5 eV off for Schottky and Frenkel pairs, nearly all in halides, and a like calculation of neutral oxygen vacancies was 0.8 eV off."}, "notes": ["Charges from +3 to −1 were calculated, in a supercell of 81 atoms whose images lie 9.8 Å apart. There, at one mean-value k-point, away from Γ, VASP relaxed 19 defect structures with PBEsol, and then, with r²SCAN, the best at each charge that the defect held. A relaxation stops, often at its first step in the second functional, once it is predicted to gain under 4 meV more in the first or 8 meV in the second, and that gain is counted. One that runs out of steps may have up to 50 meV left. The size correction (after Kumagai and Oba) uses a static permittivity of 5.9 to 8.9 by axis.", "The remaining notes are on the crystal's structure and ground state.", "The gap in r²SCAN is typically 20 to 30% too narrow, by our tests."], "caution": "Some of these results are doubtful; see the notes after them.", "values": {"host_band_gap_eV": 4.88, "stable_charges": [3, 1, -1], "transition_levels": [{"charges": "+3/+1", "above_valence_band_eV": 0.91, "below_conduction_band_eV": 3.97}, {"charges": "+1/-1", "above_valence_band_eV": 3.08, "below_conduction_band_eV": 1.8}], "formation_energy_with_fermi_level_at_valence_band_top_eV": {"+3": -1.13, "+2": 0.7, "+1": 0.7, "0": 4.26, "-1": 6.87}, "formation_energy_with_fermi_level_in_mid_gap_eV": 3.14, "growth_for_these_energies": {"chemical_potentials_from_elements_at_0_K_eV": {"Al": -0.53, "Hf": -0.47}, "in_equilibrium_with": ["solid KH from the Materials Project", "solid HfAl₂ from the Materials Project", "solid HfH₂ from the Materials Project"]}, "capture_of_a_carrier": {"charge_before": -1, "captures": "hole", "zero_phonon_line_eV": 2.61, "relaxation_energy_eV": 1.12, "mean_phonon_energy_meV": 72, "huang_rhys_factor": 15.7, "classical_barrier_to_nonradiative_capture_eV": 0.49, "emission_peak_if_radiative_eV": 1.48, "emission_width_at_300_K_eV": 0.71}}, "structure": {"cell": {"a": 6.318, "c": 3.257}, "sites": [["K", "2c", "1/3", "2/3", 0], ["Hf", "1b", 0, 0, 0.5], ["H", "3f", 0.1972, 0, 0], ["H", "3g", 0.6916, 0, 0.5]], "relaxed_in": "r²SCAN", "starting_structure": "a guess, made by putting other elements into another crystal's structure, and relaxing or resizing it with learned potentials"}, "ground_state": {"method": "r²SCAN", "program": "our DFT code", "energy_above_hull_meV_per_atom": 0, "magnetic_order": "none"}, "notes_on_the_results": {"notes": ["Aligned by the mean electrostatic potential, HSE06's valence-band top lies 0.40 eV below r²SCAN's, and its conduction-band bottom 0.26 eV above r²SCAN's, whose gap is 4.23 eV with the supercell's settings. These values leave out spin–orbit coupling, which narrows the ground state's gap by 0.10 eV. Unless it is said below, a deep level stays put while those edges move, so its depth changes by that edge's shift.", "The level (+3/+1) takes more than one electron at once (negative U), and there the charge +2 lies 0.91 eV higher. The level (+1/−1) takes more than one electron at once (negative U), and there the charge 0 lies 0.48 eV higher.", "At a charge of −1, it has 7 H at 1.70 to 2.24 Å, where Hf had 9 H at 1.95 to 2.05 Å (of which 2 H are now 3.21 Å away), and lies 0.4 Å off the site, and 2 H atoms have moved 0.8 Å away from the defect's site. At a charge of +1, it has 6 H at 1.68 to 1.89 Å, where Hf had 9 H at 1.95 to 2.05 Å (of which 3 H are now 3.48 to 4.00 Å away), and lies 0.5 Å off the site, and 4 H atoms have moved 1.4 to 1.8 Å off their sites, and two H have formed a bond of 0.89 Å. At a charge of +3, it has 5 H at 1.61 to 1.79 Å, where Hf had 9 H at 1.95 to 2.05 Å (of which 4 H are now 3.37 to 3.52 Å away), and lies 0.6 Å off the site, and 2 H atoms have moved 2.9 to 3.5 Å off their sites, and two H have formed a bond of 0.86 Å.", "By these energies the crystal can't form from H₂ at 1000 K and 1 bar (−0.71 eV for H), so the growth that needs the least of that gas is taken, whether or not it is the best.", "At a charge of −1 the defect can capture a hole from the valence-band top, which frees 2.61 eV. The atoms then move, by 3.3 amu^½ Å in mass-weighted distance, and give 1.12 eV to phonons, so the emission peaks at 1.48 eV. Of that relaxation, 0.26 eV is the correction for the cell's size, mostly for the ions' polarisation beyond it. The motion and its forces are only those within the cell. By the forces that set off that motion, the phonons' mean energy is 72 meV, and so the Huang–Rhys factor is 16. That makes the band 0.67 eV wide at half its height in the cold, and 0.71 eV at 300 K. The two states' parabolas cross 0.49 eV up, which is the classical barrier to capture without light. Any error in HSE06's gap passes into these energies. This capture is at the level (0/−1), 2.61 eV above the valence-band top and 2.28 eV below the conduction-band bottom. That isn't among the levels above, since the state at a charge of 0 misses being stable by 0.48 eV where it comes nearest. In that state, with one unpaired electron and 70% of the atoms' spin on five H, it has 6 H at 1.70 to 1.87 Å, where Hf had 9 H at 1.95 to 2.05 Å (of which 3 H are now 2.93 to 3.85 Å away), and lies 0.5 Å off the site, and 2 H atoms have moved 1.4 Å away from the defect's site. Stiff modes rule the phonons' mean energy, so the Huang–Rhys factor is a lower bound. The hole is taken from its band's edge, though by this method it first traps itself in this crystal, by 0.85 eV, which would lower the zero-phonon line by as much. In our tests in GaN, this method's emission peaks were 0.15 to 0.9 eV too low.", "With the Fermi level less than 0.38 eV above the valence-band top its energy is below zero, so it would form until it had pushed the Fermi level back.", "The size correction reaches 2.8 eV, so the energy at a charge of +3 is less sure. By this method, the last hole at a charge of +3 is bound hardly more deeply, if at all, than one that traps itself in the perfect crystal, which gains 0.85 eV with its self-interaction avoided. So it may belong or pass to the host, and that charge may not be stable. This Al has no valence electron left to give once the defect's charge is −1, so at +1 and +3 the further holes are on the host's atoms. Only the nearest neighbours are listed, so longer bonds may be left out. HSE06 often makes so wide a gap too narrow, by a few tenths of an eV or, in the widest, by over 2 eV, so levels may lie further from one edge or both than is given, and one just inside the true gap may be missed. The edges' error also passes into the formation energies of charged states, and of those with a shallow or localised carrier."]}, "run_times": {"this_property": ["Our DFT code, r²SCAN single point (9 atoms, 112 k-points): 7 s on 4 vCPUs (Intel Xeon).", "Our DFT code, HSE06 single point with band energies (9 atoms, 54 k-points, bands at 4 k-points): 17 s on 16 vCPUs (Intel Xeon).", "Our DFT code, r²SCAN single point with band energies (9 atoms, 225 k-points, bands at 4 k-points): 13 s on 4 vCPUs (Intel Xeon).", "Our DFT code, r²SCAN DFPT Γ-point phonons, permittivity and Born charges with their ground state (9 atoms, 112 k-points, further k-points of its own for the field's response): 12 s on 16 vCPUs (Intel Xeon).", "pydefect, finite-size charge corrections, 21 runs: 2 to 3 s each on 4 vCPUs, summing to 47 s.", "Its runs, timed or not, include those on the perfect crystal, and any on an element, but not those behind its hull of competing phases."]}}